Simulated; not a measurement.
{"formula": "YNiAl3", "space_group": "Pnma", "property": "electric field gradients and quadrupole couplings", "method": {"name": "r²SCAN", "program": "our DFT code", "known_error": "In our tests on 74 crystals, 83 quadrupole couplings of various elements lay typically 10% from the measured ones, and within 25% four times in five, though small ones can be far off."}, "notes": ["The gradients are for atoms at rest. Vzz is the tensor's principal value of largest size. A coupling is the size of eQVzz/h, for the isotope's tabulated quadrupole moment Q (Stone, IAEA, INDC(NDS)-0833, 2021). A site's number counts its element's sites in the structure's order.", "The gradient at Ni is less sure than the known error says. In our repeats of gradients over 0.3 × 10²¹ V/m² that passed our other checks, our DFT code's and VASP's sizes differed by over a quarter at 17 of 48 sites of Ni and 12 of 44 of Ir, against 4% of all others."], "caution": "Some of these results are doubtful; see the notes after them.", "structure": {"cell": {"a": 8.12, "b": 4.029, "c": 10.602}, "sites": [["Y", "4c", 0.186, 0.25, 0.0082], ["Ni", "4c", 0.1068, 0.25, 0.3572], ["Al", "4c", 0.0544, 0.25, 0.5833], ["Al", "4c", 0.3565, 0.25, 0.7228], ["Al", "4c", 0.3847, 0.25, 0.2835]], "relaxed_in": "r²SCAN", "starting_structure": "a calculated one from the Materials Project"}, "values": {"sites": {"Y": {"Vzz_1e21_V_per_m2": 4.68, "asymmetry": 0.85}, "Ni": {"Vzz_1e21_V_per_m2": 2.36, "asymmetry": 0.04, "isotope": "61Ni", "quadrupole_coupling_size_MHz": 9.25, "highest_NQR_line_MHz": 4.63}, "Al1": {"Vzz_1e21_V_per_m2": 1.84, "asymmetry": 0.71, "Vzz_axis": "at 53° to its shortest bond (to Ni)", "isotope": "27Al", "quadrupole_coupling_size_MHz": 6.52, "highest_NQR_line_MHz": 1.81}, "Al2": {"Vzz_1e21_V_per_m2": 2.31, "asymmetry": 0.33, "Vzz_axis": "at 89° to its shortest bond (to Ni)", "isotope": "27Al", "quadrupole_coupling_size_MHz": 8.18, "highest_NQR_line_MHz": 2.4}, "Al3": {"Vzz_1e21_V_per_m2": -3.64, "asymmetry": 0.56, "Vzz_axis": "towards a neighbouring Ni", "isotope": "27Al", "quadrupole_coupling_size_MHz": 12.9, "highest_NQR_line_MHz": 3.67}}}, "ground_state": {"method": "r²SCAN", "program": "our DFT code", "energy_above_hull_meV_per_atom": 0, "magnetic_order": "none"}, "notes_on_the_results": {"notes": ["By Löwdin's projections, Al1's p orbital along the axis of Vzz holds 0.71 electrons, and the two across it 0.82 each on average; Al2's p orbital along the axis of Vzz holds 0.70 electrons, and the two across it 0.83 each on average; Al3's p orbital along the axis of Vzz holds 0.88 electrons, and the two across it 0.71 each on average. These counts move charge from anions to cations, so they compare only between sites with like neighbours, and to about 0.03 electron. In our tests an imbalance of under 0.2 electron followed the gradient poorly.", "At Y and Ni, a coarser mesh of k-points may change the gradient by up to a quarter, or by 0.04 × 10²¹ V/m² where it is small.", "Where the asymmetry is near 1, Vzz's sign and axis say little."]}, "run_times": {"this_property": ["Our DFT code, r²SCAN single point with electric field gradients, 2 runs (20 atoms): 12 s (264 k-points) and 17 s (560 k-points) on 16 vCPUs (AMD EPYC).", "Our DFT code, r²SCAN single point (20 atoms, 264 k-points): 19 s on 16 vCPUs (AMD EPYC).", "Together these used 13 vCPU-minutes."]}}